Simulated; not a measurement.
{"formula": "LaSc2Au3", "space_group": "P4/mmm", "property": "orbital make-up of the electronic states", "method": {"name": "r²SCAN, with Löwdin's projections of the states", "program": "our DFT code", "known_error": "In our tests on 61 crystals, our DFT code and VASP agreed within 0.05 eV on a centre and 1 point on a share nine times in ten, but another choice of orbitals often changes a share by 10 to 60% of itself, and typically moves a centre by 0.1 eV, or by 0.3 for an early metal's d and 0.7 for a metal's p."}, "notes": ["Our DFT code projects the states on free atoms' orbitals, made orthogonal by Löwdin's method, and our own script averages over energy, so counts and shares are approximate.", "A shell's centre is the mean energy of the middle 80% of its filled states, over all its element's atoms, and its marks are the means around their 10% and 90% points. Its count includes its share of the bonds, so a formally empty shell has one too.", "Energies are from the Fermi level, and states are counted down to −12 eV, or −17 for La 5d and Sc 3d. A shell may have gaps between its marks, so its centre is a mean and needn't be a level. Weight in a distant band can pull a mark far out, and the centre too.", "Densities of states are of both spins, and are converged to about 5%, except beside narrow peaks and in dips. Those at the Fermi level are averaged over about 0.1 eV, so beside a steep edge they take in its tail.", "The rest of the states lies in shells that aren't named, such as most elements' outer s, or in no orbital, as between the atoms. Most metals' empty p shells aren't projected on, so their neighbours' counts and shares take in part of that weight.", "The d shells of La and Sc are wide enough to take in part of the neighbours' states, so their weight in the filled states and at the Fermi level can be too high.", "The f shell of La is empty in the free atom, so its count is mixed in from other states, and its weight in the filled states and at the Fermi level depends much on the projection.", "These states are calculated without spin–orbit coupling, which would split Au 5d."], "caution": "The crystal's structure or ground state is in some doubt; see the notes after the results.", "structure": {"cell": {"a": 3.477, "c": 10.656}, "sites": [["La", "1a", 0, 0, 0], ["Sc", "2g", 0, 0, 0.3455], ["Au", "1d", 0.5, 0.5, 0.5], ["Au", "2h", 0.5, 0.5, 0.2081]], "relaxed_in": "r²SCAN", "starting_structure": "a calculated one from the Alexandria database"}, "values": {"filled_shells": {"La 5d": {"electrons_per_atom": 2.4, "centre_eV": -2.08, "lower_mark_eV": -5.6, "upper_mark_eV": -0.2}, "La 4f": {"electrons_per_atom": 0.2, "centre_eV": -1.83, "lower_mark_eV": -5.3, "upper_mark_eV": -0.2}, "Sc 3d": {"electrons_per_atom": 1.8, "centre_eV": -2.51, "lower_mark_eV": -5.8, "upper_mark_eV": -0.3}, "Au 5d": {"electrons_per_atom": 9.6, "centre_eV": -5.13, "lower_mark_eV": -5.9, "upper_mark_eV": -4.1}}, "states_at_the_fermi_level_per_eV_per_atom": 0.66, "mean_states_per_eV_per_atom_in_ranges_from_the_fermi_level": {"−1.5 to 0 eV": 0.59, "−0.3 to 0 eV": 0.64, "0 to 0.3 eV": 0.79, "0 to 1.5 eV": 1.12}, "shares_at_the_fermi_level_percent": {"Sc 3d": 36, "La 5d": 30, "Au 5d": 6, "La 4f": 3, "the rest": 25}, "states_at_the_fermi_level_per_eV_per_atom_of_its_element": {"La 5d": 1.2, "La 4f": 0.12, "Sc 3d": 0.71, "Au 5d": 0.086}}, "ground_state": {"method": "r²SCAN", "program": "our DFT code", "energy_above_hull_meV_per_atom": 29, "magnetic_order": "ferromagnetic", "kind_of_order_is_decided_in_this_method": false}, "notes_on_the_results": {"notes": ["Within 1.5 eV of the Fermi level the density of states, per eV and atom and averaged over about 0.1 eV, is highest (1.71) at the upper end of that range. Within 1.5 eV of the Fermi level it is lowest (0.29) at the lower end of that range.", "The remaining notes are on the crystal's structure and ground state.", "The magnetic order is undecided, since the lowest states are too close to rank with confidence. DFT often gives a metal weak moments that the real one lacks, so this one's may not be real."]}, "run_times": {"this_property": ["Our DFT code, r²SCAN single point with density of states (6 atoms, 400 k-points, 2,527-point k-mesh for the density of states, spin-polarised): 34 s on 16 vCPUs (AMD EPYC)."]}}